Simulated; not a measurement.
{"formula": "K4NiAs2", "space_group": "R-3m", "property": "band gap and magnetic moments under pressure", "method": {"name": "r²SCAN+rVV10, from cells of slightly less and more volume with the shape and atoms relaxed, at 0 K", "program": "dft", "known_error": "In our tests of r²SCAN on nine mostly stiff crystals without moments, the gap's dE/d ln V was on average 1.0 eV from the measured one and its dE/dP 7 meV per GPa, though a soft crystal's error per GPa can be many times that, and those tests say nothing of a magnet's slopes."}, "notes": ["The remaining notes are on the crystal's structure and ground state.", "Without a U, the gap in r²SCAN+rVV10 of a compound with moments on an open d shell can be several times too narrow.", "r²SCAN+rVV10 can choose the wrong magnetic order, or give one to a crystal that really has none."], "caution": "Some of these results are doubtful; see the notes after them.", "structure": {"cell": {"a": 5.592, "c": 26.607}, "sites": [["K", "6c", 0, 0, 0.2094], ["K", "6c", 0, 0, 0.3725], ["Ni", "3a", 0, 0, 0], ["As", "6c", 0, 0, 0.083]], "relaxed_in": "r²SCAN+rVV10", "starting_structure": "a calculated one from the Alexandria database"}, "values": {"gap_slope_with_pressure_meV_per_GPa": -6.2, "gap_slope_with_log_volume_eV": 0.11, "least_direct_gap_slope_with_log_volume_eV": 0.0, "log_moment_slope_with_log_volume": 0.04, "hydrostatic_bulk_modulus_GPa": 18.3}, "ground_state": {"method": "r²SCAN+rVV10", "program": "dft", "energy_above_hull_meV_per_atom": 33, "band_gap_eV": 0.78, "magnetic_order": "antiferromagnetic"}, "notes_on_the_results": {"notes": ["With 2% less and more volume (steps of 0.02 in ln V), and the shape and atoms relaxed, in the same magnetic order, the pressure changes by +0.38 and −0.35 GPa, which is a bulk modulus of 18.3 GPa. Each 1% of volume changes a by 0.36% and c by 0.28%.", "The r²SCAN+rVV10 gap changes by −2 meV when squeezed and by +2 meV when stretched, so dE/d ln V is 0.11 eV and dE/dP is −6.2 meV per GPa.", "The least direct gap changes by 0 meV when squeezed and by 0 meV when stretched, so its dE/d ln V is 0.00 eV and its dE/dP is 0.0 meV per GPa.", "The integral of the spin density's size, which is 0.33 μB per atom, changes by −0.09% when squeezed and by +0.09% when stretched, so d ln m/d ln V is 0.04.", "A slope of under 1 eV in the volume is within the method's error, so even its sign is unsure.", "The remaining notes are on the crystal's structure and ground state.", "A non-collinear magnetic order, of which none was calculated, is likely to be lower."]}, "run_times": {"this_property": ["r²SCAN+rVV10 relaxation in a fixed cell, 7 runs (14 atoms, 80 k-points, spin-polarised): from 20 s (1 step) to 69 s (3 steps) on 16 vCPUs (Intel Xeon), summing to 4.8 min.", "r²SCAN+rVV10 single point with band energies, 3 runs (14 atoms, 80 k-points, spin-polarised): from 22 s (bands at 35 k-points) to 36 s (bands at 72 k-points) on 16 vCPUs (Intel Xeon), summing to 91 s.", "Together these used 1.7 vCPU-hours."]}}